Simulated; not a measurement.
{"molecule": "LuOF", "what": "The cross section and rate for the ionisation of fluorooxolutetium by electrons, with its polarisability, in the gas", "formula": "FLuO", "about": "Each species is calculated as one molecule in vacuum, in its lowest form found. Molecules are chosen to fill series, and some have never been made.", "series": ["The ions of MOF, in the gas"], "method": {"structure": "The lowest form found of the neutral, a singlet, from starts that the learned potential OrbMol-v2 proposed. It was relaxed in ωB97X-D3(BJ), in PySCF.", "cross_section": "The binary-encounter-Bethe (BEB) model of Kim and Rudd (Phys. Rev. A 50, 3954), a formula with no fitted constant, on the binding and kinetic energies of Hartree–Fock orbitals from PySCF 2.15.1. Those are in def2-TZVP. The level with the largest share (63%) of the orbital that ωB97X-D3(BJ)'s ion lacks is moved to ωB97M-V's vertical ionisation energy, as is any that lies above that, and the others keep Hartree–Fock's energies, which are often too deep. The rates depend strongly on those levels, so they're rougher than the peak. It's the total over all the ions that a collision gives, but leaves out excitation followed by autoionisation. Orbitals of like energies are listed together. Atoms beyond Ne have that basis uncontracted, and SBKJC core potentials, after Huo and Kim (Chem. Phys. Lett. 319, 576). Ionisation from those cores is left out. Lu has def2's core potential.", "on_G₀W₀'s_levels": "The same sum, on ωB97X-D3(BJ)'s orbitals in that basis, with their binding energies from PySCF's G₀W₀ (density-fitted, by analytic continuation), and with no level moved. Each estimates a band of the photoelectron spectrum, without spin–orbit coupling, though beyond about 20 eV a real band often breaks up into satellites. Levels that DFT puts deeper than 40 eV only keep DFT's energies, and are marked so. A level's make-up is Löwdin's, in the free atoms' orbitals.", "dipole_and_polarisability": "ωB97M-V without its VV10 term, in PySCF, with all electrons in x2c-TZVPPall and diffuse functions. The polarisability is the electronic part alone, from the dipole in small static fields."}, "checks_against_measurements": ["On 1 measured peak cross section of a transition metal's compound, BEB on Hartree–Fock's levels is off by 0.30 Å² (2.0%), but that is too few to judge. BEB on G₀W₀'s levels is off by 9.7%.", "The rates, and the cross sections away from the peak, aren't checked.", "On 23 measured first photoelectron bands of transition metals' compounds (mostly closed shells), G₀W₀ is off by a mean of 0.25 eV (2.6%) and at most 0.7 eV, which passes the limit of 5% that was set beforehand. Their deeper levels aren't checked.", "On 16 measured polarisabilities (of hydrides, halides, three metallocenes and OsO4), ωB97M-V is off by a mean of 0.31 Å³ (3.6%), which passes the limit of 6% that was set beforehand, as do its trends. It had no case like this one, so this counts as unchecked."], "vertical_ionisation_energy_eV": {"ωB97M-V": 8.93, "PBE0-D3(BJ)": 8.91, "r²SCAN-D4": 8.93, "B2GP-PLYP-D3(BJ)": 9.13, "CCSD(T)": 9.08}, "Hartree–Fock_orbitals_[binding_eV,kinetic_eV,electrons]": [[10.2, 58.9, 4], [10.4, 77.8, 2, "moved to the ionisation energy"], [15.2, 81.9, 4], [15.6, 91.6, 2], [23.2, 846.6, 14], [28.8, 99.5, 2], [37.0, 108.5, 2], [38.4, 99.4, 2], [39.4, 90.8, 2], [41.2, 95.4, 2], [73.6, 102.8, 2], [180.0, 688.9, 10], [367.4, 289.9, 6], [552.8, 230.5, 2], [555.9, 794.6, 2], [712.7, 1013.4, 2]], "BEB_cross_section_Å²": {"10 eV": 0.0984, "12 eV": 0.607, "15 eV": 1.37, "20 eV": 2.71, "30 eV": 4.54, "50 eV": 6.36, "70 eV": 7.06, "100 eV": 7.29, "200 eV": 6.52, "500 eV": 4.44, "1000 eV": 2.96}, "its_peak": {"eV": 98, "Å²": 7.29}, "BEB_rate_coefficient_for_Maxwellian_electrons_m³_per_s": {"kT = 2 eV": {"value": 2.7e-16, "with_the_methods'_highest_and_lowest_ionisation_energies": [2.6e-16, 2.7e-16]}, "kT = 3 eV": {"value": 1.9e-15, "with_the_methods'_highest_and_lowest_ionisation_energies": [1.8e-15, 1.9e-15]}, "kT = 5 eV": {"value": 1e-14, "with_the_methods'_highest_and_lowest_ionisation_energies": [1e-14, 1.1e-14]}, "kT = 10 eV": {"value": 4.9e-14, "with_the_methods'_highest_and_lowest_ionisation_energies": [4.8e-14, 4.9e-14]}}, "on_G₀W₀'s_levels": {"G₀W₀_levels_[binding_eV,kinetic_eV,electrons,make-up]": [[9.2, 84.6, 2, "81% O 2p"], [9.4, 70.0, 4, "78% O 2p"], [13.2, 90.5, 4, "91% F 2p"], [13.5, 114.4, 2, "87% F 2p"], [15.5, 838.4, 10, "98% Lu 4f"], [15.7, 844.8, 4, "99% Lu 4f"], [24.4, 93.8, 2, "78% O 2s"], [33.1, 113.2, 2, "71% F 2s, 22% Lu 5p"], [36.2, 97.1, 6, "88% Lu 5p"], [66.4, 106.8, 2, "99% Lu 5s", "DFT's"], [156.0, 696.6, 10, "100% Lu 4d", "DFT's"], [332.8, 287.2, 6, "100% Lu 4p", "DFT's"], [512.6, 231.0, 2, "100% Lu 4s", "DFT's"], [519.9, 793.9, 2, "100% O 1s", "DFT's"], [671.3, 1012.9, 2, "100% F 1s", "DFT's"]], "BEB_cross_section_Å²": {"10 eV": 0.172, "12 eV": 0.713, "15 eV": 1.61, "20 eV": 3.13, "30 eV": 5.16, "50 eV": 7.18, "70 eV": 7.98, "100 eV": 8.28, "200 eV": 7.52, "500 eV": 5.26, "1000 eV": 3.57}, "its_peak": {"eV": 102, "Å²": 8.28}, "BEB_rate_coefficient_for_Maxwellian_electrons_m³_per_s": {"kT = 2 eV": 3.3e-16, "kT = 3 eV": 2.2e-15, "kT = 5 eV": 1.2e-14, "kT = 10 eV": 5.6e-14}, "agreement": "Its first level, at 9.15 eV, is 3% above ωB97M-V's vertical ionisation energy without its spin–orbit shift. Its peak is 14% above that on Hartree–Fock's levels, and its rate at kT = 3 eV is 18% above theirs."}, "in_ωB97M-V": {"dipole_moment_D": 7.96, "mean_polarisability_Å³": 5.46}, "atoms_in_ωB97X-D3(BJ)_Å": "Lu 0.000 0.000 0.000; O -0.234 -1.772 0.202; F 1.594 0.757 0.922", "run_times": ["ωB97X-D3(BJ) relaxations of a neutral species, with its vibrations, and its single points in four functionals and with spin–orbit coupling, and its ions at that structure, its Hartree–Fock orbitals and its dipole in small fields, in PySCF (3 atoms): 418 s on 4 vCPUs (AMD EPYC).", "ωB97X-D3(BJ) single points of a neutral and its cation, with the neutral's Hartree–Fock orbitals and G0W0 levels, in PySCF (3 atoms): 49 s on 4 vCPUs (AMD EPYC)."]}